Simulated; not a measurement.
{"series": "Ions by the loss of thf from MCl4(thf), in the gas", "what_changes": "the central atom, M", "about": "These values are gathered from the members' own records, and the series may have further members that aren't given here. A pair of members is compared in the methods that have both. The methods disagree on it if two put it in opposite orders, each by more than any stated margin, and it's otherwise too close to tell if one is within that margin. Signs are counted likewise. A percentage is null where the mean size is within the margin. Agreement between methods doesn't show that they're right.", "quantities": [{"quantity": "the threshold at 0 K of dissociative ionisation, in eV", "methods_and_checks": ["A threshold is the least energy that an electron has to bring for the parts at rest, with no barrier or resonance calculated, and a negative one means that the step gives out energy. Single points in PySCF, in a triple-zeta basis with diffuse functions (quadruple zeta for CCSD(T)), on ωB97X-D3(BJ) structures, with a shared spin–orbit shift and, unless the value is vertical, zero-point energy. A member may never have been made. Each ion has the lowest form that any start reached. Other isomers weren't searched for, and may lie lower. The check that follows covers only the members that are marked as within it. On 16 measured thresholds of dissociative ionisation (of halomethanes, three hydrides and three carbonyls), ωB97M-V is off by a mean of 0.25 eV (2.1%), which passes the limit of 3% that was set beforehand, as do its trends."], "members": [{"member": "e⁻ + TiCl4(thf) → TiCl4⁺ + THF + 2 e⁻", "ωB97M-V": 11.93, "PBE0-D3(BJ)": 11.71, "r²SCAN-D4": 11.69, "B2GP-PLYP-D3(BJ)": 11.94}, {"member": "e⁻ + ZrCl4(thf) → ZrCl4⁺ + THF + 2 e⁻", "ωB97M-V": 12.27, "PBE0-D3(BJ)": 11.99, "r²SCAN-D4": 11.97, "B2GP-PLYP-D3(BJ)": 12.33}, {"member": "e⁻ + HfCl4(thf) → HfCl4⁺ + THF + 2 e⁻", "ωB97M-V": 12.42, "PBE0-D3(BJ)": 12.13, "r²SCAN-D4": 12.12, "B2GP-PLYP-D3(BJ)": 12.48}, {"member": "e⁻ + SnCl4(thf) → SnCl4⁺ + THF + 2 e⁻", "ωB97M-V": 11.85, "PBE0-D3(BJ)": 11.57, "r²SCAN-D4": 11.56, "B2GP-PLYP-D3(BJ)": 11.85}], "agreement": {"margin": 0.05, "all methods": {"on_each_member's_sign": {"agree": 4, "disagree": 0}, "on_each_pair's_order": {"agree": 6, "disagree": 0}}, "PBE0-D3(BJ) against ωB97M-V": {"on_each_member's_sign": {"agree": 4, "disagree": 0}, "on_each_pair's_order": {"agree": 6, "disagree": 0}, "mean_difference": -0.267, "mean_absolute_difference_as_percent_of_the_mean_size": 2.2, "mean_absolute_difference_in_changes_between_members_as_percent_of_their_mean_size": 10.2}, "r²SCAN-D4 against ωB97M-V": {"on_each_member's_sign": {"agree": 4, "disagree": 0}, "on_each_pair's_order": {"agree": 6, "disagree": 0}, "mean_difference": -0.282, "mean_absolute_difference_as_percent_of_the_mean_size": 2.3, "mean_absolute_difference_in_changes_between_members_as_percent_of_their_mean_size": 9.3}, "B2GP-PLYP-D3(BJ) against ωB97M-V": {"on_each_member's_sign": {"agree": 4, "disagree": 0}, "on_each_pair's_order": {"agree": 6, "disagree": 0}, "mean_difference": 0.0325, "mean_absolute_difference_as_percent_of_the_mean_size": 0.3, "mean_absolute_difference_in_changes_between_members_as_percent_of_their_mean_size": 11.2}}}, {"quantity": "the threshold at 0 K of dissociative attachment, with the electron on what remains, in eV", "methods_and_checks": ["A threshold is the least energy that an electron has to bring for the parts at rest, with no barrier or resonance calculated, and a negative one means that the step gives out energy. Single points in PySCF, in a triple-zeta basis with diffuse functions (quadruple zeta for CCSD(T)), on ωB97X-D3(BJ) structures, with a shared spin–orbit shift and, unless the value is vertical, zero-point energy. A member may never have been made. Each ion has the lowest form that any start reached. Other isomers weren't searched for, and may lie lower. Thresholds of attachment aren't checked against measurements."], "members": [{"member": "e⁻ + TiCl4(thf) → TiCl4⁻ + THF", "ωB97M-V": -2.49, "PBE0-D3(BJ)": -2.28, "r²SCAN-D4": -1.87, "B2GP-PLYP-D3(BJ)": -1.99}, {"member": "e⁻ + ZrCl4(thf) → ZrCl4⁻ + THF", "ωB97M-V": -0.71, "PBE0-D3(BJ)": -0.7, "r²SCAN-D4": -0.62, "B2GP-PLYP-D3(BJ)": -0.49}, {"member": "e⁻ + HfCl4(thf) → HfCl4⁻ + THF", "ωB97M-V": -0.17, "PBE0-D3(BJ)": -0.22, "r²SCAN-D4": -0.2, "B2GP-PLYP-D3(BJ)": 0.0}, {"member": "e⁻ + SnCl4(thf) → SnCl4⁻ + THF", "ωB97M-V": -1.85, "PBE0-D3(BJ)": -2.0, "r²SCAN-D4": -2.03, "B2GP-PLYP-D3(BJ)": -1.85}], "agreement": {"margin": 0.05, "all methods": {"on_each_member's_sign": {"agree": 3, "disagree": 0, "too_close_to_tell": 1}, "on_each_pair's_order": {"agree": 5, "disagree": 1}}, "PBE0-D3(BJ) against ωB97M-V": {"on_each_member's_sign": {"agree": 4, "disagree": 0}, "on_each_pair's_order": {"agree": 6, "disagree": 0}, "mean_difference": 0.005, "mean_absolute_difference_as_percent_of_the_mean_size": 8.0, "mean_absolute_difference_in_changes_between_members_as_percent_of_their_mean_size": 14.1}, "r²SCAN-D4 against ωB97M-V": {"on_each_member's_sign": {"agree": 4, "disagree": 0}, "on_each_pair's_order": {"agree": 5, "disagree": 1}, "mean_difference": 0.125, "mean_absolute_difference_as_percent_of_the_mean_size": 17.6, "mean_absolute_difference_in_changes_between_members_as_percent_of_their_mean_size": 31.1}, "B2GP-PLYP-D3(BJ) against ωB97M-V": {"on_each_member's_sign": {"agree": 3, "disagree": 0, "too_close_to_tell": 1}, "on_each_pair's_order": {"agree": 6, "disagree": 0}, "mean_difference": 0.223, "mean_absolute_difference_as_percent_of_the_mean_size": 17.0, "mean_absolute_difference_in_changes_between_members_as_percent_of_their_mean_size": 19.1}}}]}